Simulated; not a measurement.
{"property": "adsorption energy", "adsorbate": "MoCl5", "adsorbate_name": "molybdenum pentachloride", "adsorbate_formula": "Cl5Mo", "surface": "bare rutile SnO₂(110)", "series": ["Adsorption of compounds of Mo on bare rutile SnO₂(110), changing the ligands", "Adsorption of MoCl5 on bare oxides, changing the oxide", "Adsorption of MoCl5 on the bare (110) faces of rutile oxides, changing the metal", "Adsorption of MoCl5 on rutile SnO₂(110), changing how the surface is ended"], "definition": "The energy of the slab with one adsorbate, less those of the relaxed clean slab and the free adsorbate, so that a negative one means binding. It has no zero-point, thermal or spin–orbit term.", "method": "Plane-wave PAW DFT, with a dipole correction and Gaussian smearing of 0.01 eV, extrapolated to none. r²SCAN+rVV10 relaxed the slabs at a cutoff of 570 eV with the Γ point. rev-vdW-DF2, RPBE-D3 and HSE06-D3 are self-consistent single points on those structures, at 510 eV. D3 is the dftd3 library's, with zero damping for RPBE and Becke–Johnson damping for HSE06. The free adsorbate is in a box, at Γ. The DFT code's cutoffs are the middle of a smooth edge, and its single points have its search for lower electronic states. Its runs with the adsorbate are spin-polarised, with the total moment held. This state may have a partly filled band, so it and the clean slab also had single points with a Γ-centred 3×3 mesh. Those move its energy in r²SCAN+rVV10 only by 0.02 eV (1% of the first value), and the first mesh's values are kept.", "slab": "The slab was cut from the bulk crystal, with 4 trilayers, of which the lowest 2 are held. Its back is bare and relaxed. Its cell has 96 O and 48 Sn, and one adsorbate on one side, which is 0.78 per nm².", "search": "The learned potential PET-MAD with D3 and another learned potential proposed poses from 208 starts and 48 further moves. DFT took a few steps in 13 trials, and went on to relax 6. The search was for the whole molecule, and didn't look for its reactions, whose products may lie much lower. Starts were put in contact, so a barrier may lie between the gas and a structure here.", "known_errors": "Against 25 measured energies of small molecules on bare MgO, TiO₂ and ZnO, r²SCAN+rVV10 passed our check. It missed them by 0.12 eV on average (20% of their mean), always binding too strongly, and changes between like cases by 0.08 eV (23%). The other methods' errors in the energies were 9% in rev-vdW-DF2, 17% in RPBE-D3, 24% in HSE06-D3 and 19% in ωB97M-V. None of those adsorbates had Cl or Mo, so this case counts as unchecked. In 76 adsorptions of molecules on silicon and, less often, its oxide and nitride, mostly weak ones, the mean differences from our values corrected to CCSD(T) were 8% (0.05 eV) for r²SCAN+rVV10, 10% for rev-vdW-DF2, 12% for ωB97M-V, 15% for RPBE-D3 and 17% for HSE06-D3. In 70 random cases, two searches that were at least as thorough as this one differed by over 0.05 eV in five (by up to 1.2 eV, or about 50%), and in a sixth only one of them found a minimum with the molecule whole. So a lower structure is missed in a few per cent or more. In 25 cases, 1.3 to 2 times the area moved the energy by 0.02 eV on average (1%), and 0.19 at most. In 27 cases on nine crystalline faces, a slab half as thick again moved it by 0.01 eV on average (1%) and 0.08 at most, but on rutile TiO₂(110) the thickness moved it by up to 0.3 eV (12%).", "notes": ["Binding on this face changes with the number of layers. On the bare slab, split water is bound about 0.1 eV (6%) more weakly than with five or six."], "doubts": ["Some of these results are doubtful; see the notes after them."], "adsorption_energy_eV": {"r²SCAN+rVV10": -2.2, "rev-vdW-DF2": -1.88, "RPBE-D3": -1.74, "HSE06-D3": -2.37}, "agreement": "The 4 functionals agree on the sign. They span 0.63 eV, or 29% of r²SCAN+rVV10's value.", "lower_product_from_another_start": {"about": "So in r²SCAN+rVV10 the whole adsorbate is at best metastable. The barrier to this wasn't calculated and may be high, and other products may lie lower.", "binding": "It is split into Cl3Mo (bonded to the surface's O and Sn) and 2 × Cl (bonded to the surface's Sn). Within the adsorbate 2 Mo–Cl bonds opened. Within the slab 1 Sn–O bond opened.", "energy_from_the_same_zero_eV": {"r²SCAN+rVV10": -3.58, "rev-vdW-DF2": -2.89, "RPBE-D3": -2.95, "HSE06-D3": -3.99}}, "log10_of_the_desorption_rate_per_s": {"about": "Only an estimate, which takes the binding energy for the barrier. Its prefactor of 1e16 per second is assumed, and could be off by two or three powers of ten. Each 0.1 eV of error in the energy is about another, and r²SCAN+rVV10 mostly binds too strongly, so the true rate is probably higher, and may lie outside the range. A reaction may come first.", "150 °C": {"r²SCAN+rVV10": -10, "range_over_the_functionals": [-12, -5]}, "300 °C": {"r²SCAN+rVV10": -3, "range_over_the_functionals": [-5, 1]}}, "in_r²SCAN+rVV10": {"geometry": {"about": "A bond here is a distance within 0.4 Å of the sum of two covalent radii, or 0.3 Å with H.", "binding": "Its Mo is bonded to 1 O of the surface; 1 of its Cl is bonded to 1 Sn of the surface.", "bonds_to_the_surface": {"adsorbate Mo (which had bonds to 5 Cl) to surface O (which had bonds to 2 Sn)": {"ang": [2.12], "bond_index_ICOBI": [0.46]}, "adsorbate Cl (which had bonds to 1 Mo) to surface Sn (which had bonds to 5 O)": {"ang": [2.47], "bond_index_ICOBI": [0.56]}}, "height_of_its_lowest_Cl_over_the_outermost_O_ang": 1.08, "its_most_changed_bonds_free_and_adsorbed_ang": {"Mo–Cl": [[2.307, 2.691], [2.235, 2.292], [2.306, 2.257], [2.222, 2.238]]}, "largest_move_in_the_slab_but_for_H_ang": {"O": 0.25}, "shortest_distance_to_its_periodic_images_ang": 8.47}, "parts_of_the_energy_eV": {"straining_the_slab": 0.76, "straining_the_adsorbate": 1.47, "joining_the_two_in_those_shapes": -4.43}, "rVV10's_term_within_the_whole_eV": -0.6, "bader_charges_e": {"net_on_the_adsorbate's_atoms": -0.01, "at_its_closest_bonds_before_and_after": {"adsorbate Mo (which had bonds to 5 Cl)": [2.08, 2.15], "surface O (which had bonds to 2 Sn)": [-1.22, -1.26], "adsorbate Cl (which had bonds to 1 Mo)": [-0.46, -0.57], "surface Sn (which had bonds to 5 O)": [2.53, 2.53]}}, "dipole_of_the_free_adsorbate_debye": 0.6, "shift_of_the_vacuum_level_on_adsorption_eV": 0.14, "moments_muB": {"free_adsorbate": 1.0, "clean_slab": 0.0, "slab_with_the_adsorbate": 1.0, "of_which_on_the_adsorbate_by_hirshfeld": 0.94}, "vibrations": {"about": "Harmonic and unscaled. The slab is fixed but for atoms bonded to the adsorbate (unless 6.5 or more times as heavy as their partner), so some modes are partly the slab's. The zero-point change is with all of it fixed. The adsorbed list has only modes with over 12% of their kinetic energy on the adsorbate, so it may lack the Mo–O stretching against the surface, in which mostly the slab's lighter atom moves. Modes against the surface are rough, and those under 100 cm⁻¹ aren't listed.", "free_per_cm": [442, 415, 394, 383, 321, 184, 177, 175, 147, 123], "adsorbed_per_cm": [415, 400, 389, 358, 279, 210, 196, 195, 187, 187, 169, 156, 130, 130, 109], "change_of_zero_point_energy_on_adsorption_eV": 0.03}, "structure": {"about": "In Å, from the slab's nearest atom, with z along the outward normal.", "cell_ang": [[11.709, 0.0, 0.0], [4.018, 10.997, 0.0], [0.0, 0.0, 34.0]], "adsorbate": ["Mo 0.43 -0.59 1.99", "Cl -1.13 -2.19 1.86", "Cl -0.80 1.20 2.62", "Cl 1.84 -2.66 1.01", "Cl 2.48 0.29 1.84", "Cl 0.84 -1.17 4.17"], "nearest_atoms_of_the_slab": ["O 0.00 0.00 0.00", "Sn 1.79 -2.57 -1.45", "O -2.85 -1.54 -0.11", "O 2.42 2.15 -0.11", "O 1.16 -4.53 -1.46", "O 3.85 -2.65 -1.46", "O -0.29 -2.45 -1.42", "O 2.40 -0.57 -1.42", "O 3.70 -5.29 -0.07", "Sn 1.22 1.12 -1.29", "Sn -1.47 -0.76 -1.29"]}}, "orbital_levels_from_the_vacuum_eV": {"about": "A thin slab's edges differ from a thick crystal's, and may be those of either face. An empty level within 1.2 eV of the vacuum is left out.", "r²SCAN+rVV10": {"clean_slab_over_the_whole_zone": {"highest_filled": -7.83, "lowest_empty": -6.4}, "free_adsorbate": {"highest_filled": -6.44, "lowest_empty": -5.95}, "with_the_adsorbate_on_the_mesh": {"highest_filled": -6.72, "lowest_empty": -6.51, "shares_of_those_on_the_adsorbate": [0.89, 0.01]}}, "HSE06": {"clean_slab_over_the_whole_zone": {"highest_filled": -8.64, "lowest_empty": -6.22}, "free_adsorbate": {"highest_filled": -7.36, "lowest_empty": -5.7}, "with_the_adsorbate_on_the_mesh": {"highest_filled": -7.66, "lowest_empty": -6.36, "shares_of_those_on_the_adsorbate": [0.9, 0.01]}}}, "notes_on_the_results": {"doubts": ["With the adsorbate the slab has little or no gap in r²SCAN+rVV10, so the energy may depend more than usual on the cell, the mesh and the functional."]}, "runs_below": "They are those on the slab with its adsorbate, and any that ran out of memory. The references' had like inputs, and are left out with their warnings. The first steps were stopped after six on purpose, which the DFT code can call a failure.", "run_times": ["relaxations with a learned potential, and not DFT (150 atoms): 27 s on one shared H100.", "search for poses with the learned potential PET-MAD-S 1.6.0 and D3 (150 atoms): 1,595 s on 16 vCPUs (AMD EPYC).", "r²SCAN+rVV10 first steps from several poses in the DFT code, 4 runs (150 atoms): 833 to 3,863 s each on 8 vCPUs (AMD EPYC, Intel Xeon).", "r²SCAN+rVV10 relaxation, 5 runs (150 atoms): 802 to 2,575 s each on 8 vCPUs (AMD EPYC, Intel Xeon).", "run in the DFT code that needed more memory, 2 runs: 199 to 999 s each on 8 vCPUs (AMD EPYC, Intel Xeon).", "r²SCAN+rVV10 forces at displaced structures, for vibrations, in the DFT code (150 atoms): 6,365 s on 16 vCPUs (Intel Xeon).", "r²SCAN+rVV10 single point (150 atoms): 935 s on 16 vCPUs (Intel Xeon).", "r²SCAN+rVV10 single point (150 atoms): 1,127 s on 8 vCPUs (Intel Xeon).", "rev-vdW-DF2 and RPBE single points, 2 runs (150 atoms): 826 to 907 s each on 8 vCPUs (Intel Xeon).", "HSE06 single point, 2 runs (150 atoms): 1,151 to 1,377 s each on 16 vCPUs (AMD EPYC, Intel Xeon).", "run in the DFT code that needed more memory: 2,739 s on 16 vCPUs (AMD EPYC).", "ωB97M-V single point (150 atoms): 2,888 s on 32 vCPUs (Intel Xeon).", "r²SCAN+rVV10 single point (150 atoms): 583 s on 32 vCPUs (AMD EPYC)."]}